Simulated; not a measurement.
{"material": "amorphous Hf₇₄La₁₇Si₉ oxide", "nominal_atomic_percent": {"Hf": 25.39, "La": 5.83, "O": 65.69, "Si": 3.09}, "how_its_cells_were_made": "The learned potential PET-MAD-S 1.6 cooled 6 melts of about 101 atoms (starting temperature 4300 to 4500 K) at 94 to 99 K/ps, with its pressure corrected to DFT's, to 45% of their starting temperature, and then to 300 K in a few ps. VASP, in r²SCAN+rVV10 without spin, then relaxed each glass's atoms and volume at 0 K. Springs kept the hot anions from pairing. So fast a quench leaves more disorder than a real glass has, and the composition may really crystallise or unmix.", "cell": "Number 1 of 6. One cell's values scatter about the glass's.", "atoms_in_the_cell": {"Hf": 25, "La": 6, "O": 65, "Si": 3}, "structure": {"method": "A learned potential's quench, last relaxed in r²SCAN+rVV10 by our DFT code.", "cubic_cell_side_angstrom": 10.957, "positions_angstrom": {"Hf": [[2.12, 7.74, 7.89], [8.11, 5.67, 5.38], [2.21, 4.81, 6.19], [9.89, 2.83, 5.8], [6.77, 3.62, 7.68], [2.78, 2.85, 1.06], [2.27, 8.81, 1.91], [3.77, 4.65, 9.17], [8.66, 5.48, 2.41], [8.45, 5.76, 10.16], [5.01, 7.1, 6.21], [5.24, 4.12, 4.62], [5.05, 9.77, 8.28], [0.48, 3.85, 3.08], [2.48, 10.86, 9.93], [0.63, 5.93, 0.28], [4.08, 10.05, 5.05], [0.27, 10.67, 7.53], [10.28, 8.49, 10.01], [3.1, 5.94, 3.02], [7.99, 8.33, 7.29], [6.78, 0.76, 6.06], [3.48, 1.91, 7.04], [1.48, 0.71, 3.85], [5.26, 0.09, 0.56]], "La": [[6.14, 3.47, 0.91], [5.42, 7.66, 0.02], [8.1, 0.38, 9.5], [10.96, 7.74, 4.96], [0.46, 3.12, 9.0], [6.95, 8.71, 3.54]], "O": [[4.5, 4.35, 2.75], [7.29, 5.98, 0.93], [7.4, 1.76, 7.76], [9.52, 9.9, 0.42], [9.68, 6.99, 0.35], [9.28, 6.89, 6.49], [9.56, 1.23, 1.77], [4.87, 3.15, 8.11], [8.66, 9.43, 5.49], [1.64, 4.93, 4.23], [0.02, 2.16, 4.23], [10.22, 4.88, 10.02], [0.4, 3.89, 6.53], [9.16, 10.12, 3.13], [8.64, 3.64, 1.3], [8.78, 6.98, 3.73], [1.97, 1.71, 10.62], [2.06, 4.84, 1.66], [3.7, 7.34, 1.66], [7.36, 4.21, 9.46], [2.47, 3.53, 7.85], [5.98, 7.89, 7.92], [0.6, 10.45, 2.2], [0.26, 3.12, 1.09], [2.08, 2.33, 2.89], [1.02, 7.98, 0.6], [3.97, 5.77, 4.94], [9.53, 9.58, 8.25], [10.64, 5.48, 2.1], [3.49, 6.11, 7.55], [7.03, 4.89, 3.71], [0.66, 10.08, 9.47], [3.35, 8.89, 9.18], [5.94, 9.54, 1.68], [7.0, 10.18, 7.45], [2.83, 10.12, 3.47], [6.95, 7.42, 5.64], [4.81, 0.32, 6.8], [1.98, 0.8, 8.01], [3.56, 3.28, 5.54], [8.61, 1.06, 5.06], [1.32, 6.58, 6.38], [4.16, 3.64, 10.82], [6.16, 9.73, 10.02], [9.63, 2.04, 10.23], [2.68, 0.73, 5.44], [6.14, 5.16, 6.3], [10.94, 10.61, 5.07], [1.95, 4.95, 9.99], [6.8, 1.33, 0.22], [0.66, 7.26, 9.16], [4.37, 0.44, 9.47], [8.45, 7.46, 9.13], [3.83, 8.79, 6.69], [4.8, 8.22, 4.45], [4.41, 1.68, 1.49], [8.5, 4.07, 6.62], [1.13, 9.07, 6.77], [9.6, 4.39, 4.2], [5.93, 10.65, 4.53], [1.77, 7.51, 3.4], [3.29, 10.11, 0.67], [10.26, 1.48, 7.33], [5.16, 5.88, 9.77], [6.14, 2.57, 5.56]], "Si": [[9.37, 10.63, 4.69], [9.74, 2.52, 0.8], [9.99, 10.63, 1.78]]}}, "density": {"method": "The volume that VASP's r²SCAN+rVV10 gave after the learned potential's quench.", "known_error": "It was 4% from the measured density (root mean square) in 45 oxide glasses and dense films.", "g_per_cm3": 8.1}, "thermal_conductivity": {"method": "Calculated by the harmonic theory of Allen and Feldman, in r²SCAN+rVV10 without spin, by our plane-wave PAW DFT code. That relaxed the cell's atoms again at its volume, to 0.003 eV/Å, and found its force constants by perturbation theory, at 500 eV and Γ. They were interpolated to 4×4×4 wavevectors, with the long-ranged forces of the Born charges. A mode's diffusivity sums its couplings to the others by the heat flux, and we gave that sum's delta function a Gaussian's standard deviation of 1.1 meV, which is four spacings of the lower half of the modes. The modes have Bose–Einstein statistics, and the structure is frozen at every temperature. Anharmonicity, the long free paths of sound waves, any electrons' heat and a film's interfaces are left out.", "known_error": "It usually reads low, and it failed its check on films. For about 55 bulk oxide glasses at room temperature, it gave a median 0.8 of the measured value, and 0.65 to 1.1 for eight in ten. About a quarter of those were measured as diffusivities, which we multiplied by our own heat capacities. For 19 oxide and nitride films the median was 0.8 too, but that range was 0.5 to 1.6, and it predicted the changes between one laboratory's films no better than assuming none. In–Zn and In–Ga–Zn oxides read 0.45 to 0.75, and no oxide of Hf or Zr could be checked. Other temperatures are nearly unchecked, and the cold values can be much lower still, as Si₃N₄'s was at 100 K.", "cautions": ["Some of these results are doubtful; see the notes after them."], "at_300_k_w_per_m_k": 0.746, "along_x_y_and_z_at_300_k_w_per_m_k": [0.74, 0.784, 0.714], "by_temperature_w_per_m_k": {"100 K": 0.378, "150 K": 0.514, "200 K": 0.618, "250 K": 0.692, "300 K": 0.746, "400 K": 0.813, "500 K": 0.85, "600 K": 0.873}, "notes_on_the_results": {"cautions": ["In this cell, the Bragg reflections are near or over our limit for a glass, so there may be some crystalline order."]}}, "dielectric_response": {"method": "Perturbation theory in r²SCAN+rVV10 by our DFT code, on a shifted 2×2×2 mesh, with the ions' part from the harmonic modes at Γ. One soft mode can dominate that part in a cell.", "known_error": "These weren't themselves checked against measurements. In 356 oxide cells both constants were a median 2% above those of a method in VASP, whose static constant erred by about 25% against measured oxides. That one was 1.6 to 1.8 times too high for five of nine films with much La or Zr, and only 0.4 to 0.6 of the four highest measured constants, those of Nb₂O₅, SrTa₂O₆, LaLuO₃ and a bismuth borate.", "electronic_dielectric_constant": 4.05, "static_dielectric_constant": 19.2, "mean_born_charges_e": {"Hf": 4.89, "La": 4.29, "O": -2.44, "Si": 3.46}}, "run_times": ["r²SCAN+rVV10 relaxation, perturbation theory with a field and Allen–Feldman sums in our DFT code (99 atoms): 742 s on 16 vCPUs (AMD EPYC)."]}